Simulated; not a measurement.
{"formula": "Rb3V5O14", "space_group": "P31m", "property": "relaxed structure and formation energy", "method": {"name": "r²SCAN", "program": "dft", "known_error": "On oxides and halides in our tests, it missed measured formation enthalpies by 0.07 eV per atom and volumes by 1% on average. Its competing phases and elements may have used any of our builds. Put on one zero, their energies agreed within 0.13 meV per atom in nine of ten, but about one magnetic run in fifty ended in another state."}, "notes": ["A learned potential took the relaxation's first steps, and DFT finished it. No distortion of lower symmetry was looked for, except any that an order of spins or orbitals brings, so the crystal may be unstable against one.", "The hull is built from a list of measured and predicted phases of these elements, in the same method. Most of those were relaxed by a learned potential and then loosely by DFT, which in a few left the potential's cell as it was.", "In our tests the cohesive energies of 22 transition metals missed by 0.4 eV per atom on average, and a compound carries its elements' errors in proportion.", "A label such as V1 counts that element's sites, in the structure's order.", "The formation energy is relative to bcc Rb, bcc V and O₂ molecules.", "Our list of phases has no other structure of this formula, so none was compared.", "In our tests on thirteen oxides of pentavalent V, the gap in r²SCAN was from 13% narrower than the measured one to 30% wider, and more often wider."], "structure": {"cell": {"a": 8.657, "c": 5.373}, "sites": [["Rb", "3c", 0.3855, 0, 0], ["V", "2b", "1/3", "2/3", 0.4774], ["V", "3c", 0.7701, 0, 0.4939], ["O", "2b", "1/3", "2/3", 0.7801], ["O", "3c", 0.1676, 0, 0.4336], ["O", "3c", 0.7461, 0, 0.789], ["O", "6d", 0.1688, 0.7081, 0.3667]], "relaxed_in": "r²SCAN", "before_relaxation": {"source": "a measured one from the Crystallography Open Database", "space_group": "P31m", "cell": {"a": 8.709, "c": 5.277}, "sites": [["Rb", "3c", 0.3878, 0, 0], ["V", "2b", "1/3", "2/3", 0.4768], ["V", "3c", 0.7696, 0, 0.4926], ["O", "2b", "1/3", "2/3", 0.7856], ["O", "3c", 0.1674, 0, 0.4326], ["O", "3c", 0.7474, 0, 0.7939], ["O", "6d", 0.1698, 0.7088, 0.3653]]}}, "values": {"formation_energy_eV_per_atom": -2.55, "energy_above_hull_meV_per_atom": 0, "cohesive_energy_eV_per_atom": 5.52, "band_gap_eV": 2.42, "gap_is_direct": false, "least_direct_gap_eV": 2.47, "density_g_per_cm3": 3.5, "volume_Å3_per_atom": 15.85, "magnetic_order": "none", "dimensions_of_bonding": 3, "is_polar": true, "nearest_neighbours_Å": {"V–O": 1.6, "Rb–O": 2.94}, "neighbours": {"Rb": "11 O at 2.94 to 3.58 Å [4 more O at 4.09 to 4.17 Å]", "V1": "4 O (1 at 1.63 and 3 at 1.74 Å) [VO₄ tetrahedron]", "V2": "5 O (1 at 1.60, 2 at 1.81 and 2 at 1.92 Å) [VO₅ square pyramid]", "O1": "1 V at 1.63 Å and 3 Rb at 2.94 Å", "O2": "2 V at 1.81 Å (144° apart) and 2 Rb at 3.00 and 3.58 Å", "O3": "1 V at 1.60 Å and 3 Rb (2 at 3.15 and 1 at 3.32 Å)", "O4": "2 V at 1.74 and 1.92 Å (139° apart) and 2 Rb at 3.01 and 3.12 Å"}, "shortest_distances_of_other_pairs_Å": {"V–V": 3.42, "Rb–V": 3.72}, "lowest_mixture_of_other_formulas": [{"formula": "RbV3O8", "space_group": "P2_1/m", "share_of_atoms": 0.545, "formation_energy_eV_per_atom": -2.53, "structure_is_from": "the Materials Project"}, {"formula": "RbVO3", "space_group": "Pbcm", "share_of_atoms": 0.455, "formation_energy_eV_per_atom": -2.543, "structure_is_from": "the Materials Project"}], "energy_above_that_mixture_meV_per_atom": -15}, "measured": ["Measured at an unlisted temperature: a = 8.709 Å and c = 5.277 Å (Yeon et al., Inorganic Chemistry, 2010; COD 4316137). The relaxed volume is 0.6% larger. In the measured cell, the relaxed fractional coordinates put every atom within 0.03 Å of its measured place.", "Measured: volume 15.78 Å³/atom (293 K, diffraction).", "Measured: volume 15.76 Å³/atom (296 K, diffraction)."], "notes_on_the_results": {"notes": ["Through its 4 O, V1 shares corners with 3 V (V–O–V 139°). Through its 5 O, V2 shares corners with 4 V (V–O–V 139 to 144°). That count leaves out Rb.", "The relaxed crystal is itself among the listed phases, one from the Materials Project, and the Materials Project or the COD lists a sample in its space group.", "No moments survive from a start with parallel spins.", "The band gap is indirect, from L to Γ. The least direct gap lies at Γ."]}, "run_times": {"relaxation_and_ground_state": ["The learned potential PET-OMat, first guess at the structure, which DFT may not use (22 atoms): 10 s on 4 vCPUs (AMD EPYC).", "r²SCAN single point (22 atoms, 36 k-points, spin-polarised): 29 s on 4 vCPUs (AMD EPYC).", "r²SCAN single point (22 atoms, 175 k-points): 10 s on 16 vCPUs (AMD EPYC).", "r²SCAN relaxation (22 atoms, 36 k-points, 8 steps): 12 s on 16 vCPUs (AMD EPYC).", "r²SCAN single point with band energies (22 atoms, 45 k-points, bands at 46 k-points): 13 s on 16 vCPUs (AMD EPYC).", "r²SCAN single point with band energies (22 atoms, 45 k-points, bands at 21 k-points): 27 s on 4 vCPUs (AMD EPYC).", "Together these used 14 vCPU-minutes."]}}